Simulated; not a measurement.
{"formula": "Cu2CdGeS4", "space_group": "Pmn2_1", "property": "formation and cohesive energy", "units": {"formation energy": "eV per atom", "cohesive energy": "eV per atom"}, "notes": ["The measured volume is a single paper's, mostly at room temperature, and other papers' can differ from it by 1 or 2%.", "These energies are for 0 K, without zero-point motion, and without spin–orbit coupling unless their method names it.", "The starting structure is a measured one from the Crystallography Open Database, with 16 atoms in the primitive cell.", "A method without structure_from relaxed the crystal itself. Its time sums all of its runs on this crystal, with any search of magnetic orders. A method with structure_from starts from that ground state, whose runs its time leaves out, and so does one with relaxed_again_from, which then relaxes the crystal by its own method. Runs on elements and free atoms, which many crystals share, are mostly left out too. Machines differ, so like runs' times can differ severalfold. K-points are counted before symmetry."], "calculated": {"the local density approximation": [{"method": "LDA", "program": "our DFT code", "notes": ["Its PAW files were made for PBE, and in tests two programs' LDA formation energies typically differed by 0.01 eV per atom, and by 0.02 in oxides."], "values": {"formation energy": -0.458}, "volume_above_measured_percent": -5.6, "vCPU_hours": 0.2, "longest_run": "Our DFT code, LDA single point (16 atoms, 192 k-points): 25 s on 4 vCPUs (AMD EPYC)"}], "GGAs": [{"method": "BLYP", "program": "our DFT code", "values": {"formation energy": -0.438}, "volume_above_measured_percent": 9.8, "vCPU_hours": 0.37, "longest_run": "Our DFT code, BLYP single point (16 atoms, 280 k-points): 38 s on 4 vCPUs (AMD EPYC)"}, {"method": "PBE", "program": "VASP 6.6.1", "values": {"formation energy": -0.413}, "volume_above_measured_percent": 2.8}, {"method": "PBE", "program": "our DFT code", "values": {"formation energy": -0.417}, "volume_above_measured_percent": 2.7, "vCPU_hours": 0.23, "longest_run": "Our DFT code, PBE single point (16 atoms, 128 k-points): 27 s on 4 vCPUs (AMD EPYC)"}, {"method": "PBEsol", "program": "our DFT code", "values": {"formation energy": -0.438}, "volume_above_measured_percent": -2.5, "vCPU_hours": 0.2, "longest_run": "Our DFT code, PBEsol relaxation (16 atoms, 72 k-points, 5 steps): 34 s on 4 vCPUs (AMD EPYC)"}, {"method": "PBEsol", "program": "VASP 6.6.1", "values": {"formation energy": -0.435}, "volume_above_measured_percent": -2.4}, {"method": "revPBE", "program": "our DFT code", "values": {"formation energy": -0.371}, "volume_above_measured_percent": 5.6, "vCPU_hours": 0.28, "longest_run": "Our DFT code, revPBE single point with band energies (16 atoms, 72 k-points, bands at 12 k-points): 35 s on 4 vCPUs (AMD EPYC)"}, {"method": "RPBE", "program": "our DFT code", "values": {"formation energy": -0.368}, "volume_above_measured_percent": 6.8, "vCPU_hours": 0.26, "longest_run": "Our DFT code, RPBE single point with band energies (16 atoms, 72 k-points, bands at 12 k-points): 35 s on 4 vCPUs (AMD EPYC)"}], "GGAs with dispersion forces": [{"method": "BEEF-vdW", "program": "VASP 6.6.1", "values": {"formation energy": -0.418}, "volume_above_measured_percent": 5.2}, {"method": "optB86b-vdW", "program": "VASP 6.6.1", "values": {"formation energy": -0.439}, "volume_above_measured_percent": 0.4}, {"method": "optB88-vdW", "program": "VASP 6.6.1", "values": {"formation energy": -0.463}, "volume_above_measured_percent": 2.5}, {"method": "PBE+D3", "program": "our DFT code", "values": {"formation energy": -0.416}, "volume_above_measured_percent": -1.4, "vCPU_hours": 0.33, "longest_run": "Our DFT code, PBE+D3 single point with band energies (16 atoms, 72 k-points, bands at 95 k-points): 50 s on 16 vCPUs (Intel Xeon)"}, {"method": "rev-vdW-DF2", "program": "VASP 6.6.1", "values": {"formation energy": -0.445}, "volume_above_measured_percent": 0.8}, {"method": "revPBE+D3", "program": "our DFT code", "values": {"formation energy": -0.39}, "volume_above_measured_percent": -2.9, "vCPU_hours": 0.35, "longest_run": "Our DFT code, revPBE+D3 single point with band energies (16 atoms, 72 k-points, bands at 95 k-points): 52 s on 16 vCPUs (Intel Xeon)"}, {"method": "rVV10", "program": "VASP 6.6.1", "values": {"formation energy": -0.44}, "volume_above_measured_percent": 4.2}, {"method": "vdW-DF-cx", "program": "VASP 6.6.1", "values": {"formation energy": -0.429}, "volume_above_measured_percent": -1.3}, {"method": "vdW-DF2", "program": "VASP 6.6.1", "values": {"formation energy": -0.474}, "volume_above_measured_percent": 12.9}, {"method": "vdW-DF3-opt2", "program": "VASP 6.6.1", "values": {"formation energy": -0.447}, "volume_above_measured_percent": 0.3}], "meta-GGAs": [{"method": "LAK", "program": "VASP 6.6.1", "values": {"formation energy": -0.586}, "volume_above_measured_percent": 5.0}, {"method": "MS2", "program": "VASP 6.6.1", "values": {"formation energy": -0.381}, "volume_above_measured_percent": -0.6}, {"method": "OFR2", "program": "VASP 6.6.1", "notes": ["In our tests this functional took one or more elements, which it isn't run on, to energies that seem too low by over 0.1 eV per atom. A compound could do the same."], "values": {"formation energy": -0.459}, "volume_above_measured_percent": -1.8}, {"method": "revTPSS", "program": "VASP 6.6.1", "notes": ["In our tests this functional took one or more elements, which it isn't run on, to energies that seem too low by over 0.1 eV per atom. A compound could do the same."], "values": {"formation energy": -0.32}, "volume_above_measured_percent": 0.2}, {"method": "r²SCAN", "program": "our DFT code", "values": {"formation energy": -0.521, "cohesive energy": 3.59}, "volume_above_measured_percent": -0.3, "vCPU_hours": 0.22, "longest_run": "Our DFT code, r²SCAN single point (16 atoms, 128 k-points): 46 s on 4 vCPUs (Intel Xeon 6975P-C)"}, {"method": "r²SCAN", "program": "VASP 6.6.1", "values": {"formation energy": -0.524, "cohesive energy": 3.58}, "volume_above_measured_percent": -0.4}, {"method": "r²SCAN", "program": "ABINIT 10.8.3", "values": {"formation energy": -0.519}, "volume_above_measured_percent": 0.0}, {"method": "r²SCAN+D3", "program": "our DFT code", "values": {"formation energy": -0.513}, "volume_above_measured_percent": -2.0, "vCPU_hours": 0.29, "longest_run": "Our DFT code, r²SCAN+D3 single point with band energies (16 atoms, 72 k-points, bands at 4 k-points): 36 s on 4 vCPUs (AMD EPYC)"}, {"method": "r²SCAN+D4", "program": "our DFT code", "values": {"formation energy": -0.524}, "volume_above_measured_percent": -1.5, "vCPU_hours": 0.34, "longest_run": "Our DFT code, r²SCAN+D4 single point with band energies (16 atoms, 72 k-points, bands at 95 k-points): 44 s on 16 vCPUs (Intel Xeon)"}, {"method": "r²SCAN+rVV10", "program": "our DFT code", "values": {"formation energy": -0.519, "cohesive energy": 3.76}, "volume_above_measured_percent": -1.6, "vCPU_hours": 0.6, "longest_run": "Our DFT code, r²SCAN+rVV10 single point with band energies (16 atoms, 72 k-points, bands at 95 k-points): 90 s on 16 vCPUs (Intel Xeon)"}, {"method": "r²SCAN-L", "program": "VASP 6.6.1", "notes": ["In our tests this functional took one or more elements, which it isn't run on, to energies that seem too low by over 0.1 eV per atom. A compound could do the same."], "values": {"formation energy": -0.49}, "volume_above_measured_percent": 0.7}, {"method": "SCAN", "program": "VASP 6.6.1", "values": {"formation energy": -0.504}, "volume_above_measured_percent": -0.8}], "hybrid functionals": [{"method": "B3LYP", "program": "our DFT code", "values": {"formation energy": -0.552}, "volume_above_measured_percent": 6.8, "vCPU_hours": 4.0, "longest_run": "Our DFT code, B3LYP single point (16 atoms, 36 k-points, spin-polarised): 4.5 min on 16 vCPUs (Intel Xeon)"}, {"method": "HSE06", "program": "our DFT code", "values": {"formation energy": -0.539}, "volume_above_measured_percent": 1.5, "vCPU_hours": 3.6, "longest_run": "Our DFT code, HSE06 single point (16 atoms, 36 k-points, spin-polarised): 5.8 min on 16 vCPUs (Intel Xeon)"}, {"method": "HSE06+D3", "program": "our DFT code", "values": {"formation energy": -0.521}, "volume_above_measured_percent": -2.8, "vCPU_hours": 3.4, "longest_run": "Our DFT code, HSE06+D3 single point (16 atoms, 36 k-points, spin-polarised): 4.6 min on 16 vCPUs (AMD EPYC)"}, {"method": "HSEsol", "program": "our DFT code", "values": {"formation energy": -0.553}, "volume_above_measured_percent": -2.2, "vCPU_hours": 7.3, "longest_run": "Our DFT code, HSEsol relaxation (16 atoms, 36 k-points, 4 steps): 9.7 min on 16 vCPUs (Intel Xeon)"}, {"method": "PBE0", "program": "our DFT code", "values": {"formation energy": -0.547}, "volume_above_measured_percent": 1.3, "vCPU_hours": 3.5, "longest_run": "Our DFT code, PBE0 single point (16 atoms, 36 k-points, spin-polarised): 5.2 min on 16 vCPUs (Intel Xeon)"}, {"method": "r²SCAN0", "program": "our DFT code", "values": {"formation energy": -0.621}, "volume_above_measured_percent": 0.0, "vCPU_hours": 7.6, "longest_run": "Our DFT code, r²SCAN0 single point (16 atoms, 36 k-points, spin-polarised): 13 min on 16 vCPUs (Intel Xeon)"}, {"method": "r²SCANh", "program": "our DFT code", "values": {"formation energy": -0.561}, "volume_above_measured_percent": -0.3, "vCPU_hours": 4.0, "longest_run": "Our DFT code, r²SCANh single point (16 atoms, 36 k-points): 3.8 min on 16 vCPUs (Intel Xeon)"}]}, "without_a_value": [{"methods": ["AM05 in VASP"], "why": "It ran, and gave no value of this that we count. Its report says: Elemental S couldn't be calculated in AM05, so there is no formation energy."}]}